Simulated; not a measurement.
{"subject": "Segregation of Ti in place of Sc to the coincidence interface of Al3Sc(111) with two sheets of graphene", "series": ["Guests in place of Sc at the coincidence interface of Al3Sc(111) with two sheets of graphene, in which the guest changes", "Ti in place of Sc at the interfaces of Al3Sc (L12), in which the other material or the faces that meet changes"], "method": "Plane-wave PAW r²SCAN+rVV10, at a cutoff of 390 eV, with no spin–orbit coupling, zero-point energy or entropy. The periodic cell has 136 sites and one guest for every 0.87 nm² of the interface, 10.0 Å from its images. Its size is fixed, and its second interface, whose atoms are held, is 15.6 Å away across the Al3Sc. The learned potential PET-MAD proposed forms at the interface from 45 starts. r²SCAN+rVV10 relaxed 4 of those forms, mostly the likeliest to be lowest. The perfect crystal, in a cell of 108 sites, was searched likewise. Throughout, the perfect crystal included, the guest replaces one Sc atom. It may prefer another sort of site, which isn't compared here. A guest beside a vacancy wasn't tried, and a large one may lie lower there. Nor was it tried on the sites of the C or inside that, where it may lie lower. Relaxations ran to 0.015 eV/Å, looser than the program's default, on 4 k-points with a Gaussian smearing of 0.25 eV. Each energy is a single point on 28 k-points, at a smearing of 0.15 eV, with a search for lower electronic states, extrapolated to no smearing. In those the program solves a few k-points and interpolates to the rest, which isn't its default, and the search's trials take a coarser mesh. The other cells' meshes are about as dense. The other methods are such single points on r²SCAN+rVV10's lowest structures, scaled to their own volume of Al3Sc: rev-vdW-DF2 (390 eV, lengths × 1.0035) and RPBE+D4 (390 eV, lengths × 0.9961). Neighbours are an element's atoms up to 1.25 times as far as its nearest. A segregation energy is a form's energy less that of the guest's lowest form in the perfect crystal, so a negative one means that the interface binds it. Whether the guest would dissolve or precipitate isn't tested.", "known_errors": "In our tests on 6 cases at interfaces, twice the area moved the lowest segregation energy by 0.04 eV on average (8% of the mean size, and at most 0.11 eV), and the change in the work of separation by 0.07 eV on average (8% of the mean size, and at most 0.18 eV). Harder searches on other potentials found a form over 0.05 eV lower, in the bulk or at the interface, in none of 20 random cases, and on the faces in 4 of 20. None of those tests had a compound wire or SiO2. ", "lab_check": "Too few measurements could be compared to pass or fail our segregation energies at interfaces. Against the only one, a loosely measured enthalpy at Al's interface with Al₂O₃, r²SCAN bound the guest too weakly, by 57% of the measured size.", "clean_interface": {"method": "r²SCAN+rVV10", "surface_cells_of_wire_and_partner": [3, 16], "angle_between_their_shortest_lattice_vectors_deg": 30.0, "wire_strain_percent": 0, "partner_principal_strains_percent": [1.8, 1.8], "wire_thickness_A": 15.6, "partner_thickness_A": 7.0, "wire_atoms_in_a_full_layer": 12, "wire_atoms_added_at_the_interface": 0, "wires_outer_layers": [{"atoms": 12, "spacing_from_the_partners_first_layer_A": 3.65}], "pairs_across_the_interface": {"Al-C": {"shortest_A": 3.61}, "Sc-C": {"shortest_A": 3.73}}, "work_of_separation_J_m2": 0.34, "work_of_parting_one_layer_within_the_wire_J_m2": 2.62, "found_by": "learned potentials' searches over translations and the number of the wire's formula units, with the lowest forms relaxed in r²SCAN+rVV10. The orientation and termination were chosen, and the interface was kept sharp."}, "in_the_perfect_crystal": [{"form": "in place of Sc", "r²SCAN+rVV10": {"site_without_the_guest": {"neighbours": "12 Al at a mean 2.89 Å", "Voronoi_volume_A3": 17.0}, "guest_to_neighbours_A": {"Al": [2.84, 2.85, 2.85, 2.85, 2.85, 2.85, 2.85, 2.85, 2.85, 2.85, 2.85, 2.85]}, "guest_Voronoi_volume_A3": 16.3, "largest_move_of_the_host_A": 0.04, "guest_Bader_charge_e": 0.94}}], "at_the_interface": [{"form": "in place of Sc, 1.9 Å from the plane", "such_places_per_nm2": 1.16, "r²SCAN+rVV10": {"site_without_the_guest": {"neighbours": "9 Al at a mean 2.88 Å and 10 C at a mean 4.28 Å", "Voronoi_volume_A3": 20.9}, "guest_to_neighbours_A": {"Al": [2.69, 2.69, 2.69, 2.84, 2.84, 2.84, 2.84, 2.84, 2.85]}, "guest_Voronoi_volume_A3": 19.5, "largest_move_of_the_host_A": 0.09, "guest_Bader_charge_e": 0.94, "segregation_energy_eV": -0.24}}, {"form": "in place of Sc, 1.9 Å from the plane", "such_places_per_nm2": 1.16, "r²SCAN+rVV10": {"site_without_the_guest": {"neighbours": "9 Al at a mean 2.88 Å and 10 C at a mean 4.28 Å", "Voronoi_volume_A3": 20.9}, "guest_to_neighbours_A": {"Al": [2.69, 2.69, 2.69, 2.84, 2.84, 2.84, 2.84, 2.85, 2.85]}, "guest_Voronoi_volume_A3": 19.5, "largest_move_of_the_host_A": 0.21, "guest_Bader_charge_e": 0.94, "segregation_energy_eV": -0.23}}, {"form": "in place of Sc, 1.9 Å from the plane (the roomiest site)", "such_places_per_nm2": 1.16, "r²SCAN+rVV10": {"site_without_the_guest": {"neighbours": "9 Al at a mean 2.88 Å", "Voronoi_volume_A3": 20.9}, "guest_to_neighbours_A": {"Al": [2.69, 2.69, 2.69, 2.84, 2.84, 2.84, 2.84, 2.85, 2.85]}, "guest_Voronoi_volume_A3": 19.6, "largest_move_of_the_host_A": 0.09, "guest_Bader_charge_e": 0.94, "segregation_energy_eV": -0.22}}, {"form": "in place of Sc, 4.3 Å from the plane (the tightest site)", "such_places_per_nm2": 3.47, "r²SCAN+rVV10": {"site_without_the_guest": {"neighbours": "12 Al at a mean 2.92 Å", "Voronoi_volume_A3": 17.5}, "guest_to_neighbours_A": {"Al": [2.76, 2.76, 2.76, 2.84, 2.84, 2.85, 2.85, 2.85, 2.85, 3.02, 3.03, 3.03]}, "guest_Voronoi_volume_A3": 16.6, "largest_move_of_the_host_A": 0.24, "guest_Bader_charge_e": 0.93, "segregation_energy_eV": -0.11}}], "lowest_form": {"segregation_energy_eV": {"r²SCAN+rVV10": -0.24, "rev-vdW-DF2": -0.24, "RPBE+D4": -0.16}, "agreement": "The methods agree on the sign. In r²SCAN+rVV10, rev-vdW-DF2 and RPBE+D4 the interface binds the guest. They span 0.08 eV, or 33% of the largest."}, "cohesion": {"method": "The cell is parted between its two materials by 13 Å of vacuum, with a dipole correction, and relaxed. The change in the work of separation is the guest's energy on the faces less that in its lowest form at the interface (Rice and Wang's measure), so a positive one strengthens it and a negative one embrittles it. This is ideal brittle parting, with no plasticity, and it matters only as far as the guest gathers there. r²SCAN+rVV10 relaxed 2 of the potential's forms on the faces. The two materials stay joined at the cell's second interface.", "lab_check": "This sort missed its lab check, of the sign of a guest's effect on adhesion. With the guest in the lowest form that counted on either face, r²SCAN (in some cases r²SCAN+rVV10) had the right sign in 12 of 13 cases where it lowers a measured adhesion, and in 6 of 11 where it raises one (3 of 11 before we found values on oxides' faces unsound, and stopped counting them). With the guest kept on the wire's face those were 9 of 13 and 9 of 11. Most of the measurements are loose, and a bare face can be far more reactive than a real one.", "with_the_guest_on_the_face_of_the_wire": {"form": "in place of Sc, 0.4 Å beneath the outermost plane of the face of Al3Sc, though open to the vacuum", "r²SCAN+rVV10": {"site_without_the_guest": {"neighbours": "9 Al at a mean 2.87 Å"}, "guest_to_neighbours_A": {"Al": [2.68, 2.69, 2.69, 2.84, 2.84, 2.85, 2.85, 2.85, 2.85]}, "largest_move_of_the_host_A": 0.17, "guest_Bader_charge_e": 0.94, "change_in_work_function_eV": 0.0, "segregation_energy_eV": -0.23}, "change_in_work_of_separation_eV_per_guest": {"r²SCAN+rVV10": 0.01, "rev-vdW-DF2": 0.0, "RPBE+D4": 0.01}, "at_this_coverage": {"r²SCAN+rVV10": {"J_m2": 0.0, "percent_of_the_clean_work": 0.5}}, "agreement": "In r²SCAN+rVV10, rev-vdW-DF2 and RPBE+D4 the value is within 0.05 eV of zero."}, "with_the_guest_on_the_face_of_the_other_material": "No form there counted, so there's no value, though that parting may be the easier one."}, "structure": {"about": "The lowest form at the interface, relaxed in r²SCAN+rVV10, in Å, from the guest outwards. The interface is normal to z.", "cell": [[8.655, 4.997, 0.0], [-8.655, 4.997, 0.0], [0.0, 0.0, 22.606]], "atoms": "Ti 0.00 0.00 0.00; Al 0.00 1.68 -2.10; Al -1.46 -0.85 -2.10; Al 1.46 -0.85 -2.10; Al -1.39 2.45 0.37; Al 1.39 2.45 0.36; Al -2.82 -0.02 0.36; Al -1.43 -2.43 0.37; Al 2.82 -0.02 0.37; Al 1.43 -2.43 0.36; Sc -2.88 1.66 -2.14; Sc 2.89 1.66 -2.14; Sc 0.00 -3.34 -2.14; C 0.08 0.00 3.97; C -1.36 0.00 3.98; C 0.80 1.25 3.98; C 0.80 -1.25 3.98; C -2.08 1.25 3.98; C -2.08 -1.25 3.98; C 0.08 -2.50 3.98; C 0.08 2.50 3.98; C 2.24 1.25 3.98; C 2.24 -1.25 3.98; Al -1.44 0.82 -4.48; Al 1.45 0.82 -4.49; Al 0.00 -1.68 -4.48; Al -1.42 4.14 -2.07; Al 1.43 4.14 -2.08; Al -4.31 -0.85 -2.08; Al -2.88 -3.31 -2.08; Al 4.31 -0.85 -2.08; Al 2.89 -3.31 -2.08; C -1.36 2.50 3.99; C -1.36 -2.50 3.99; Al -4.29 -2.48 0.36; Al 4.29 -2.48 0.36; C 2.96 0.00 3.98; Al 0.00 4.95 0.36; C -3.53 1.25 3.98; C -3.53 -1.25 3.98; C 0.80 3.75 3.98; C 0.80 -3.75 3.98; C 2.96 2.50 3.98; C 2.96 -2.50 3.98; Sc 0.00 3.32 -4.46; Sc -2.88 -1.68 -4.46; Sc 2.89 -1.67 -4.46; Sc -5.77 0.00 0.22; Sc 5.77 0.00 0.22; C -4.25 0.00 3.97; C -2.08 3.75 3.99; C -2.08 -3.75 3.99; C 4.41 0.00 3.99; Al -2.88 3.32 -4.47; Al 2.89 3.32 -4.47; Al -4.33 0.82 -4.48; Al 4.34 0.82 -4.47; C -4.25 2.50 3.98; C -4.25 -2.50 3.99; C 5.13 -1.25 3.99; C 5.13 1.25 3.99; Sc 0.01 -0.02 -6.85; C -5.69 0.00 3.97; C 0.01 -0.03 7.33; Al -1.44 2.48 -6.83; Al 1.45 2.48 -6.83; Al -2.88 -0.02 -6.84; Al 2.89 -0.02 -6.84; Al -1.44 -2.51 -6.83; Al 1.45 -2.51 -6.83; C -0.71 1.22 7.33; C 1.45 -0.02 7.33; C -0.71 -1.27 7.33; C -6.41 1.25 3.97; C -6.41 -1.25 3.97; C -2.15 1.22 7.33; C 0.01 2.47 7.33; C 2.17 1.22 7.33; C -2.15 -1.27 7.33; C 0.01 -2.52 7.33; C 2.17 -1.28 7.33; C 1.45 2.47 7.32; C -2.88 -0.03 7.32; C 1.45 -2.53 7.32; C -2.88 2.47 7.33; C -0.71 3.72 7.34; C 3.62 1.22 7.33; C -2.88 -2.52 7.34; C -0.71 -3.77 7.33; C 3.62 -1.28 7.34; C 7.29 0.00 3.99; Al 0.01 4.98 -6.83; Al -4.32 2.48 -6.83; Al 4.33 2.48 -6.83; C 2.17 3.72 7.31; C -4.32 -0.03 7.31; C -2.16 3.72 7.33; Al -7.21 0.82 -4.47; C 4.34 -0.02 7.33; Al 7.22 0.82 -4.48; C 0.01 4.97 7.32; C -4.32 2.47 7.32; C 4.34 2.47 7.32; Sc -5.76 -0.02 -6.84; Sc 5.78 -0.02 -6.84; C -5.04 1.22 7.31; C -5.04 -1.27 7.31; C 5.78 -0.03 7.33; Al 0.01 1.62 -9.23; Al -1.41 -0.84 -9.23; Al 1.43 -0.84 -9.23; C -8.58 0.00 3.99; Sc -2.88 1.65 -9.17; Sc 2.89 1.65 -9.17; Sc 0.01 -3.35 -9.17; C -6.48 1.22 7.31; C 6.50 1.22 7.33; Al -4.34 -0.84 -9.23; Al 4.36 -0.84 -9.23; C -7.20 -0.03 7.31; Al -5.76 1.62 -9.23; Al 5.78 1.62 -9.23; Al -1.41 0.79 10.93; Al 1.43 0.79 10.93; Al 0.01 -1.66 10.93; Sc 0.01 3.31 11.08; Sc -2.88 -1.69 11.08; Sc 2.90 -1.69 11.08; Al -7.18 -0.84 -9.23; Al 7.20 -0.84 -9.23; Al -2.87 3.33 10.94; Al 4.36 0.79 10.94; Al -4.35 0.79 10.94; Al -5.76 -1.66 10.94; Al -7.18 0.79 10.94; Al 7.20 0.79 10.94"}, "run_times": ["r²SCAN+rVV10 stresses of the perfect crystal, for its lattice, in the DFT code (4 atoms): 7 s on 16 vCPUs (AMD EPYC).", "relaxations with the learned potential PET-MAD, which propose the guest's sites, 3 runs (108 to 136 atoms): 49 to 169 s each on 16 vCPUs (AMD EPYC, Intel Xeon).", "r²SCAN+rVV10 relaxation, 12 runs (108 to 136 atoms): 70 to 500 s each on 8 vCPUs (AMD EPYC, AMD EPYC 9755, Intel Xeon).", "r²SCAN+rVV10 single point, with a search for lower electronic states, in the DFT code, 2 runs (108 atoms): 290 to 335 s each on 8 vCPUs (AMD EPYC).", "rev-vdW-DF2 stresses of the perfect crystal, for its lattice, in the DFT code (4 atoms): 7 s on 16 vCPUs (AMD EPYC).", "rev-vdW-DF2 single point, with a search for lower electronic states, in the DFT code, 2 runs (108 atoms): 263 to 507 s each on 8 vCPUs (Intel Xeon).", "RPBE+D4 stresses of the perfect crystal, for its lattice, in the DFT code (4 atoms): 8 s on 16 vCPUs (AMD EPYC).", "RPBE+D4 single point, with a search for lower electronic states, in the DFT code, 2 runs (108 atoms): 75 to 160 s each on 8 vCPUs (AMD EPYC, Intel Xeon).", "r²SCAN+rVV10 single point, with a search for lower electronic states, in the DFT code, 2 runs (136 atoms): 21 to 27 s each on one H200.", "r²SCAN+rVV10 single point, with a search for lower electronic states, in the DFT code, 4 runs (136 atoms): 238 to 831 s each on 16 vCPUs (AMD EPYC, Intel Xeon, Intel Xeon 6975P-C).", "rev-vdW-DF2 single point, with a search for lower electronic states, in the DFT code (136 atoms): 184 s on 16 vCPUs (Intel Xeon).", "rev-vdW-DF2 single point, with a search for lower electronic states, in the DFT code, 2 runs (136 atoms): 15 to 18 s each on one H200.", "RPBE+D4 single point, with a search for lower electronic states, in the DFT code (136 atoms): 128 s on 16 vCPUs (Intel Xeon).", "RPBE+D4 single point, with a search for lower electronic states, in the DFT code, 2 runs (136 atoms): 15 to 17 s each on one H200.", "r²SCAN+rVV10 single point, with a search for lower electronic states, in the DFT code, 2 runs (136 atoms): 43 to 45 s each on one H100.", "rev-vdW-DF2 single point, with a search for lower electronic states, in the DFT code (136 atoms): 24 s on one H100.", "RPBE+D4 single point, with a search for lower electronic states, in the DFT code (136 atoms): 19 s on one H100."]}